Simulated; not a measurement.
{"formula": "La3AlC3", "space_group": "Pmma", "property": "electric field gradients and quadrupole couplings", "method": {"name": "r²SCAN+rVV10", "program": "dft", "known_error": "In our tests on 74 crystals, 83 quadrupole couplings of various elements lay typically 10% from the measured ones, and within 25% four times in five, though small ones can be far off."}, "notes": ["The gradients are for atoms at rest. Vzz is the tensor's principal value of largest size. A coupling is the size of eQVzz/h, for the isotope's tabulated quadrupole moment Q (Stone, IAEA, INDC(NDS)-0833, 2021). A site's number counts its element's sites in the structure's order."], "caution": "Some of these results are doubtful; see the notes after them.", "values": {"sites": {"La1": {"Vzz_1e21_V_per_m2": 2.45, "asymmetry": 0.14, "isotope": "139La", "quadrupole_coupling_size_MHz": 12.2, "highest_NQR_line_MHz": 2.61}, "La2": {"Vzz_1e21_V_per_m2": -11.8, "asymmetry": 0.57, "isotope": "139La", "quadrupole_coupling_size_MHz": 59.0, "highest_NQR_line_MHz": 12.2}, "Al": {"Vzz_1e21_V_per_m2": -4.02, "asymmetry": 0.03, "Vzz_axis": "along c (towards a neighbouring C)", "isotope": "27Al", "quadrupole_coupling_size_MHz": 14.2, "highest_NQR_line_MHz": 4.27}, "C1": {"Vzz_1e21_V_per_m2": 0.11, "asymmetry": 0.89}, "C2": {"Vzz_1e21_V_per_m2": -5.13, "asymmetry": 0.0}}}, "structure": {"cell": {"a": 7.641, "b": 3.836, "c": 10.374}, "sites": [["La", "2e", 0.25, 0, 0.0384], ["La", "4j", 0.0097, 0.5, 0.307], ["Al", "2e", 0.25, 0, 0.4854], ["C", "2e", 0.25, 0, 0.2909], ["C", "4j", 0.0058, 0.5, 0.9371]], "relaxed_in": "r²SCAN+rVV10", "starting_structure": "a calculated one, made by putting other elements into a structure from the Materials Project or the Crystallography Open Database and relaxing it with the learned potential PET-OMat"}, "ground_state": {"method": "r²SCAN+rVV10", "program": "dft", "energy_above_hull_meV_per_atom": 0, "magnetic_order": "none"}, "notes_on_the_results": {"notes": ["By Löwdin's projections, Al's p orbital along the axis of Vzz holds 0.75 electrons, and the two across it 0.69 each on average. These counts move charge from anions to cations, so they compare only between sites with like neighbours, and to about 0.03 electron. In our tests an imbalance of under 0.2 electron followed the gradient poorly.", "At La1, La2, C1 and C2, a coarser mesh of k-points may change the gradient by up to a quarter, or by 0.04 × 10²¹ V/m² where it is small.", "Where the asymmetry is near 1, Vzz's sign and axis say little."]}, "run_times": {"this_property": ["r²SCAN+rVV10 single point with electric field gradients, 2 runs (14 atoms): 11 s (300 k-points) and 16 s (630 k-points) on 16 vCPUs (AMD EPYC).", "r²SCAN+rVV10 single point (14 atoms, 300 k-points): 17 s on 16 vCPUs (AMD EPYC).", "Together these used 12 vCPU-minutes."]}}